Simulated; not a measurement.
{"material": "amorphous B₁O₁.₂₉N₀.₁₄ on Si", "family": "amorphous insulators on silicon, germanium and other cubic channels", "design": {"channel": "Si", "host": "B", "guest": null, "share": 0.3, "nitrogen": 0.1}, "what": "one periodic stack of amorphous B₁O₁.₂₉N₀.₁₄ and Si(001), with two interfaces", "formula": "B60N10O91Si88", "method": "A stack is periodic, with two abrupt interfaces on Si(001), and has no native oxide, interlayer, hydrogen or fixed charge. The insulator has just enough extra anions to take the electrons of the faces' cut bonds. The insulator was melted and quenched between the faces by the learned potential PET-MAD, with every mass set to 25 u, under restraints that keep the channel whole, its back bonds free of anions, the anions apart and the film unpolarised. Then r²SCAN relaxed it for up to about eight steps at one k-point, with the channel's inner planes held, and lined up the two sides by the potentials at their atoms. The insulator's edges are medians over 6 cells of the glass alone, which PET-MAD quenched and r²SCAN relaxed. They are from PBE0 with 1/ε∞ of exact exchange, in one snapshot of PET-MAD's zero-point and 300 K vibrations. The channel's edges are HSE06's at r²SCAN's lattice, with the valence edge raised as spin–orbit coupling raises r²SCAN's. The code is our DFT code, but for the channel's lattice and spin–orbit shift and the glass's ε∞, which are VASP's.", "check_against_measurements": {"summary": "This method failed its check, against internal photoemission from one group on 12 channels and photoemission from seven groups on silicon. Between channels, a change in the insulator's conduction edge over the channel's valence edge was 0.68 eV off (root mean square), where 0.5 was allowed and predicting no change gives 0.70. A change of insulator was 0.69 eV off for electrons, against 0.64, and 0.87 for holes, against 0.92. Without silica, both were about twice as far off as predicting no change. Against internal photoemission, the conduction edges of insulators other than silica lay 0.5 eV too low on silicon, on average, and 0.5 eV too high on germanium. Barriers for holes were 0.7 eV too high on average, and Al₂O₃'s and HfO₂'s on silicon 0.9 to 2.3 eV too high. Nine of the alloy channels weren't compared, SiGe among them. The channel's gap, which the barrier for electrons subtracts, is unchecked, as are the density, the permittivity and the bonds.", "properties": {}}, "caveats": ["The potential feels no long-range field, and it sets where the ions near the interface end up, and so the interface's dipole. Melting eight pairs again in r²SCAN moved their mean barriers by up to 0.7 eV, and the standard errors leave that out.", "A stack has a gap if r²SCAN gives it over 0.3 eV at its one k-point. The others are averaged in, and the mean is unsound if they are the majority.", "By our own rule, a cell is partly crystallised if its cations' strongest Bragg peak is over half a perfect crystal's. Glassy ones have 0.15 to 0.4 of it, and some lie between.", "The hybrid's gaps of these glasses can miss those of real films by about 2 eV either way. Silica's is 9.9 eV against a measured 8.9 (Afanas'ev and Stesmans, 2000)."], "this_stack": {"electron_barrier_ev": 3.543, "hole_barrier_ev": 4.663, "r2scan_gap_at_one_k_point_ev": 1.277}, "mean_of_all_stacks": {"electron_barrier_ev": 3.547, "hole_barrier_ev": 4.659, "percent_with_a_gap": 70.0}, "partly_crystallised": false, "strongest_bragg_peak_of_the_cations": 0.125, "mean_atom_of_the_channel_faces": {"bonds_to_insulator_anions": 2.062, "bonds_to_insulator_cations": 0.0, "bonds_along_the_face": 0.0, "share_with_under_four_bonds": 0.0}, "largest_force_left_ev_angstrom": 0.044, "quench_ps": 13.8, "structure_from_learned_potential": {"lattice_angstrom": [[10.88, 0.0, 0.0], [0.0, 10.88, 0.0], [0.0, 0.0, 33.364]], "sites_fractional": [["Si", 0.0147, 0.0181, 0.404], ["Si", 0.2125, 0.231, 0.4054], ["Si", 0.9948, 0.4646, 0.4008], ["Si", 0.2539, 0.7752, 0.4056], ["Si", 0.4739, 0.9674, 0.4121], ["Si", 0.7664, 0.278, 0.4032], ["Si", 0.5034, 0.5104, 0.4025], ["Si", 0.7257, 0.701, 0.4093], ["Si", 0.1236, 0.3613, 0.3585], ["Si", 0.3752, 0.1234, 0.3722], ["Si", 0.1232, 0.8813, 0.3631], ["Si", 0.3594, 0.624, 0.3671], ["Si", 0.6202, 0.3759, 0.3634], ["Si", 0.8652, 0.1215, 0.3667], ["Si", 0.6253, 0.8663, 0.3722], ["Si", 0.8804, 0.6193, 0.3674], ["Si", 0.9894, 0.2399, 0.3233], ["Si", 0.2542, 0.0055, 0.326], ["Si", 0.9983, 0.7492, 0.3261], ["Si", 0.2476, 0.4984, 0.3244], ["Si", 0.4953, 0.2444, 0.3271], ["Si", 0.7429, 0.9927, 0.3279], ["Si", 0.4971, 0.7474, 0.3279], ["Si", 0.7513, 0.5006, 0.3251], ["Si", 0.125, 0.125, 0.2853], ["Si", 0.375, 0.375, 0.2853], ["Si", 0.125, 0.625, 0.2853], ["Si", 0.375, 0.875, 0.2853], ["Si", 0.625, 0.125, 0.2853], ["Si", 0.875, 0.375, 0.2853], ["Si", 0.625, 0.625, 0.2853], ["Si", 0.875, 0.875, 0.2853], ["Si", 0.0, 0.0, 0.2446], ["Si", 0.25, 0.25, 0.2446], ["Si", 0.0, 0.5, 0.2446], ["Si", 0.25, 0.75, 0.2446], ["Si", 0.5, 0.0, 0.2446], ["Si", 0.75, 0.25, 0.2446], ["Si", 0.5, 0.5, 0.2446], ["Si", 0.75, 0.75, 0.2446], ["Si", 0.125, 0.375, 0.2038], ["Si", 0.375, 0.125, 0.2038], ["Si", 0.125, 0.875, 0.2038], ["Si", 0.375, 0.625, 0.2038], ["Si", 0.625, 0.375, 0.2038], ["Si", 0.875, 0.125, 0.2038], ["Si", 0.625, 0.875, 0.2038], ["Si", 0.875, 0.625, 0.2038], ["Si", 0.0, 0.25, 0.163], ["Si", 0.25, 0.0, 0.163], ["Si", 0.0, 0.75, 0.163], ["Si", 0.25, 0.5, 0.163], ["Si", 0.5, 0.25, 0.163], ["Si", 0.75, 0.0, 0.163], ["Si", 0.5, 0.75, 0.163], ["Si", 0.75, 0.5, 0.163], ["Si", 0.125, 0.125, 0.1223], ["Si", 0.375, 0.375, 0.1223], ["Si", 0.125, 0.625, 0.1223], ["Si", 0.375, 0.875, 0.1223], ["Si", 0.625, 0.125, 0.1223], ["Si", 0.875, 0.375, 0.1223], ["Si", 0.625, 0.625, 0.1223], ["Si", 0.875, 0.875, 0.1223], ["Si", 0.0007, 0.9953, 0.0807], ["Si", 0.258, 0.2447, 0.0827], ["Si", 0.9977, 0.5044, 0.0834], ["Si", 0.252, 0.7512, 0.0797], ["Si", 0.4959, 0.0028, 0.0797], ["Si", 0.7541, 0.245, 0.0829], ["Si", 0.5097, 0.4935, 0.0807], ["Si", 0.7523, 0.7486, 0.0788], ["Si", 0.1229, 0.368, 0.049], ["Si", 0.3795, 0.135, 0.0363], ["Si", 0.1295, 0.8834, 0.0374], ["Si", 0.3783, 0.6145, 0.0415], ["Si", 0.6485, 0.3737, 0.0399], ["Si", 0.8706, 0.1169, 0.0415], ["Si", 0.6231, 0.8793, 0.0392], ["Si", 0.8856, 0.6252, 0.0372], ["Si", 0.0097, 0.2414, 0.008], ["Si", 0.2453, 0.0179, 0.9951], ["Si", 0.0318, 0.7337, 0.9956], ["Si", 0.2205, 0.5048, 0.0079], ["Si", 0.5304, 0.2481, 0.9984], ["Si", 0.7209, 0.0276, 0.9976], ["Si", 0.5207, 0.7257, 0.0034], ["Si", 0.8181, 0.4512, 0.9991], ["O", 0.7196, 0.4696, 0.4672], ["O", 0.209, 0.4337, 0.793], ["O", 0.5139, 0.9003, 0.844], ["B", 0.9033, 0.8651, 0.8439], ["B", 0.4828, 0.4637, 0.7573], ["O", 0.9692, 0.2243, 0.8839], ["O", 0.533, 0.1022, 0.7314], ["O", 0.9457, 0.9861, 0.7043], ["B", 0.7663, 0.0067, 0.5086], ["O", 0.1647, 0.0282, 0.8018], ["B", 0.862, 0.9048, 0.7182], ["B", 0.9757, 0.106, 0.7094], ["O", 0.0162, 0.807, 0.4915], ["O", 0.5733, 0.3264, 0.5746], ["B", 0.285, 0.5303, 0.9363], ["N", 0.7416, 0.4171, 0.6201], ["B", 0.6274, 0.6459, 0.7502], ["B", 0.4669, 0.474, 0.4832], ["O", 0.8068, 0.8163, 0.822], ["B", 0.5585, 0.9925, 0.8712], ["O", 0.5148, 0.1846, 0.6653], ["O", 0.2003, 0.0082, 0.942], ["O", 0.2899, 0.9083, 0.5638], ["B", 0.7827, 0.5751, 0.4786], ["O", 0.5733, 0.9064, 0.6632], ["O", 0.3567, 0.0622, 0.7704], ["O", 0.3358, 0.1529, 0.7058], ["O", 0.7752, 0.3108, 0.5144], ["B", 0.5237, 0.4113, 0.5484], ["B", 0.1409, 0.3232, 0.7957], ["O", 0.0008, 0.4334, 0.8745], ["O", 0.4254, 0.9958, 0.5155], ["O", 0.953, 0.9536, 0.4428], ["N", 0.2425, 0.2371, 0.795], ["O", 0.3348, 0.8618, 0.9123], ["B", 0.4974, 0.2223, 0.8787], ["B", 0.553, 0.8297, 0.632], ["B", 0.7967, 0.7984, 0.7819], ["O", 0.8957, 0.5702, 0.6392], ["B", 0.5066, 0.6247, 0.5331], ["O", 0.5962, 0.6471, 0.7111], ["N", 0.0137, 0.653, 0.885], ["B", 0.5824, 0.5664, 0.8209], ["B", 0.6425, 0.754, 0.5683], ["O", 0.6385, 0.9432, 0.8997], ["B", 0.924, 0.3338, 0.8717], ["O", 0.0175, 0.313, 0.7939], ["O", 0.8836, 0.3688, 0.411], ["O", 0.7488, 0.7026, 0.5567], ["O", 0.6351, 0.6307, 0.9913], ["N", 0.531, 0.6669, 0.8379], ["O", 0.9938, 0.9261, 0.8259], ["O", 0.7738, 0.5068, 0.9548], ["O", 0.7149, 0.2577, 0.4491], ["B", 0.1108, 0.2975, 0.595], ["N", 0.1717, 0.9515, 0.8706], ["B", 0.461, 0.3916, 0.925], ["O", 0.0889, 0.3244, 0.6338], ["O", 0.4845, 0.3362, 0.9624], ["O", 0.455, 0.4456, 0.444], ["B", 0.4939, 0.6245, 0.9293], ["O", 0.9182, 0.3453, 0.9846], ["B", 0.6575, 0.3687, 0.5995], ["O", 0.8386, 0.5615, 0.8514], ["O", 0.2302, 0.7994, 0.5053], ["B", 0.9772, 0.605, 0.6105], ["O", 0.5385, 0.7401, 0.5442], ["B", 0.1459, 0.3991, 0.4637], ["B", 0.8665, 0.2217, 0.5147], ["B", 0.7352, 0.3474, 0.4777], ["O", 0.5238, 0.5315, 0.5606], ["N", 0.1138, 0.1465, 0.9841], ["B", 0.0964, 0.66, 0.9188], ["B", 0.2336, 0.9395, 0.9041], ["N", 0.5188, 0.1097, 0.8683], ["O", 0.8052, 0.346, 0.8585], ["O", 0.617, 0.6144, 0.9208], ["B", 0.9455, 0.276, 0.7623], ["O", 0.4444, 0.7664, 0.6292], ["B", 0.2972, 0.1678, 0.5989], ["B", 0.7648, 0.4601, 0.848], ["O", 0.8532, 0.5714, 0.5121], ["O", 0.3785, 0.0998, 0.5767], ["O", 0.8952, 0.8484, 0.8859], ["B", 0.2419, 0.8063, 0.5462], ["B", 0.3655, 0.0018, 0.5515], ["B", 0.0583, 0.3437, 0.5267], ["O", 0.6004, 0.6207, 0.4108], ["B", 0.6817, 0.9491, 0.6796], ["O", 0.6228, 0.1353, 0.9836], ["O", 0.995, 0.3742, 0.6944], ["O", 0.7686, 0.9672, 0.9558], ["O", 0.64, 0.8219, 0.6025], ["B", 0.0929, 0.0809, 0.9487], ["O", 0.0256, 0.1636, 0.6766], ["B", 0.3888, 0.1796, 0.6695], ["B", 0.5235, 0.7839, 0.8422], ["O", 0.9491, 0.6259, 0.5713], ["B", 0.2548, 0.1054, 0.7906], ["O", 0.4889, 0.5659, 0.655], ["O", 0.7066, 0.7153, 0.7697], ["B", 0.3077, 0.352, 0.7897], ["B", 0.1354, 0.7803, 0.48], ["B", 0.5207, 0.5596, 0.6937], ["B", 0.9526, 0.549, 0.8693], ["B", 0.1138, 0.969, 0.8347], ["B", 0.3797, 0.8418, 0.9487], ["B", 0.8808, 0.3984, 0.7106], ["O", 0.1951, 0.2147, 0.5802], ["O", 0.4644, 0.7396, 0.9527], ["O", 0.4865, 0.3802, 0.5107], ["O", 0.78, 0.6785, 0.455], ["O", 0.8718, 0.8557, 0.7556], ["B", 0.4075, 0.1079, 0.7369], ["B", 0.961, 0.7617, 0.9047], ["B", 0.2022, 0.6476, 0.6036], ["O", 0.4268, 0.3836, 0.7816], ["B", 0.931, 0.8868, 0.4768], ["O", 0.3643, 0.8671, 0.4206], ["B", 0.7365, 0.9994, 0.9169], ["O", 0.6932, 0.0738, 0.6852], ["B", 0.581, 0.1252, 0.6943], ["O", 0.4735, 0.4652, 0.717], ["O", 0.0716, 0.4794, 0.443], ["O", 0.2395, 0.4456, 0.9628], ["B", 0.5337, 0.0072, 0.4957], ["O", 0.1616, 0.7375, 0.4422], ["O", 0.2136, 0.6195, 0.9202], ["O", 0.8184, 0.9, 0.4952], ["O", 0.7989, 0.0896, 0.8963], ["N", 0.4711, 0.3376, 0.8883], ["O", 0.9846, 0.2597, 0.5077], ["O", 0.0961, 0.6193, 0.6226], ["O", 0.0462, 0.3628, 0.567], ["O", 0.1442, 0.405, 0.5048], ["O", 0.5614, 0.5553, 0.7745], ["O", 0.2059, 0.7076, 0.5678], ["N", 0.0253, 0.7479, 0.9439], ["B", 0.8109, 0.4829, 0.6484], ["O", 0.7662, 0.8689, 0.6938], ["O", 0.5337, 0.0108, 0.4544], ["O", 0.9593, 0.1631, 0.7456], ["B", 0.4134, 0.6466, 0.6345], ["O", 0.6503, 0.4707, 0.832], ["O", 0.3147, 0.1988, 0.6377], ["B", 0.6788, 0.5866, 0.9552], ["O", 0.3066, 0.6005, 0.6208], ["O", 0.8573, 0.3579, 0.7487], ["B", 0.0379, 0.2859, 0.6686], ["O", 0.1159, 0.1213, 0.418], ["O", 0.3593, 0.9013, 0.9834], ["O", 0.9909, 0.0609, 0.9273], ["O", 0.4661, 0.5955, 0.4953], ["B", 0.8493, 0.6344, 0.5475], ["O", 0.1317, 0.622, 0.9996], ["O", 0.6432, 0.0162, 0.5157], ["O", 0.8466, 0.1, 0.5176], ["N", 0.4145, 0.526, 0.9279], ["O", 0.7931, 0.4582, 0.6893], ["B", 0.917, 0.1261, 0.9025], ["O", 0.224, 0.3169, 0.4457]]}, "structure_after_r2scan": {"lattice_angstrom": [[10.88, 0.0, 0.0], [0.0, 10.88, 0.0], [0.0, 0.0, 33.364]], "sites_fractional": [["Si", 0.0184, 0.0221, 0.404], ["Si", 0.2127, 0.235, 0.4065], ["Si", 0.997, 0.4683, 0.4008], ["Si", 0.2624, 0.7817, 0.4069], ["Si", 0.4801, 0.9744, 0.4123], ["Si", 0.77, 0.2817, 0.4045], ["Si", 0.5083, 0.5178, 0.4025], ["Si", 0.7296, 0.7085, 0.408], ["Si", 0.1261, 0.3644, 0.359], ["Si", 0.3772, 0.1283, 0.3734], ["Si", 0.1273, 0.8835, 0.3643], ["Si", 0.3615, 0.6278, 0.3678], ["Si", 0.623, 0.3781, 0.3647], ["Si", 0.8667, 0.1236, 0.3676], ["Si", 0.6273, 0.8715, 0.3717], ["Si", 0.883, 0.6226, 0.3676], ["Si", 0.9913, 0.2422, 0.3237], ["Si", 0.2566, 0.008, 0.3263], ["Si", 0.0017, 0.7518, 0.3262], ["Si", 0.2501, 0.5008, 0.3246], ["Si", 0.4975, 0.2471, 0.3273], ["Si", 0.7455, 0.9956, 0.3274], ["Si", 0.499, 0.7497, 0.3277], ["Si", 0.7533, 0.5021, 0.3253], ["Si", 0.125, 0.125, 0.2853], ["Si", 0.375, 0.375, 0.2853], ["Si", 0.125, 0.625, 0.2853], ["Si", 0.375, 0.875, 0.2853], ["Si", 0.625, 0.125, 0.2853], ["Si", 0.875, 0.375, 0.2853], ["Si", 0.625, 0.625, 0.2853], ["Si", 0.875, 0.875, 0.2853], ["Si", 0.0, 0.0, 0.2446], ["Si", 0.25, 0.25, 0.2446], ["Si", 0.0, 0.5, 0.2446], ["Si", 0.25, 0.75, 0.2446], ["Si", 0.5, 0.0, 0.2446], ["Si", 0.75, 0.25, 0.2446], ["Si", 0.5, 0.5, 0.2446], ["Si", 0.75, 0.75, 0.2446], ["Si", 0.125, 0.375, 0.2038], ["Si", 0.375, 0.125, 0.2038], ["Si", 0.125, 0.875, 0.2038], ["Si", 0.375, 0.625, 0.2038], ["Si", 0.625, 0.375, 0.2038], ["Si", 0.875, 0.125, 0.2038], ["Si", 0.625, 0.875, 0.2038], ["Si", 0.875, 0.625, 0.2038], ["Si", 0.0, 0.25, 0.163], ["Si", 0.25, 0.0, 0.163], ["Si", 0.0, 0.75, 0.163], ["Si", 0.25, 0.5, 0.163], ["Si", 0.5, 0.25, 0.163], ["Si", 0.75, 0.0, 0.163], ["Si", 0.5, 0.75, 0.163], ["Si", 0.75, 0.5, 0.163], ["Si", 0.125, 0.125, 0.1223], ["Si", 0.375, 0.375, 0.1223], ["Si", 0.125, 0.625, 0.1223], ["Si", 0.375, 0.875, 0.1223], ["Si", 0.625, 0.125, 0.1223], ["Si", 0.875, 0.375, 0.1223], ["Si", 0.625, 0.625, 0.1223], ["Si", 0.875, 0.875, 0.1223], ["Si", 0.9985, 0.9967, 0.0809], ["Si", 0.2564, 0.2458, 0.083], ["Si", 0.9963, 0.5058, 0.0836], ["Si", 0.2494, 0.7526, 0.0801], ["Si", 0.4931, 0.0052, 0.0799], ["Si", 0.7524, 0.2458, 0.0831], ["Si", 0.5083, 0.4952, 0.0812], ["Si", 0.75, 0.7495, 0.0792], ["Si", 0.12, 0.368, 0.0496], ["Si", 0.3748, 0.1367, 0.036], ["Si", 0.1255, 0.8833, 0.0376], ["Si", 0.3742, 0.6143, 0.0422], ["Si", 0.6445, 0.3749, 0.0407], ["Si", 0.866, 0.1162, 0.0415], ["Si", 0.6189, 0.8799, 0.0398], ["Si", 0.8812, 0.6254, 0.0377], ["Si", 0.0047, 0.2426, 0.0091], ["Si", 0.2388, 0.0182, 0.9957], ["Si", 0.0274, 0.7323, 0.9968], ["Si", 0.2169, 0.505, 0.0086], ["Si", 0.5266, 0.2512, 0.9994], ["Si", 0.7133, 0.0281, 0.9984], ["Si", 0.5166, 0.7247, 0.0047], ["Si", 0.8119, 0.4524, 0.0005], ["O", 0.732, 0.4844, 0.4667], ["O", 0.2115, 0.4561, 0.7901], ["O", 0.5063, 0.8997, 0.843], ["B", 0.8837, 0.8665, 0.8472], ["B", 0.485, 0.4642, 0.7571], ["O", 0.959, 0.2247, 0.8871], ["O", 0.5066, 0.0566, 0.7494], ["O", 0.9727, 0.98, 0.7116], ["B", 0.7873, 0.0316, 0.5068], ["O", 0.1267, 0.0757, 0.8174], ["B", 0.8877, 0.8941, 0.7214], ["B", 0.9938, 0.1028, 0.7124], ["O", 0.0269, 0.8174, 0.4929], ["O", 0.5833, 0.3522, 0.5757], ["B", 0.2782, 0.5309, 0.9366], ["N", 0.7645, 0.4379, 0.617], ["B", 0.6252, 0.6476, 0.749], ["B", 0.4824, 0.4952, 0.4834], ["O", 0.7949, 0.8132, 0.8227], ["B", 0.5417, 0.9952, 0.8704], ["O", 0.5358, 0.153, 0.6858], ["O", 0.1876, 0.0025, 0.9436], ["O", 0.3224, 0.9205, 0.5662], ["B", 0.778, 0.597, 0.4798], ["O", 0.5964, 0.8934, 0.6692], ["O", 0.3129, 0.0581, 0.7805], ["O", 0.3356, 0.1402, 0.7144], ["O", 0.8293, 0.3395, 0.5096], ["B", 0.5384, 0.4389, 0.5491], ["B", 0.137, 0.3503, 0.7945], ["O", 0.993, 0.4324, 0.8748], ["O", 0.4517, 0.0161, 0.5183], ["O", 0.9569, 0.9562, 0.4428], ["N", 0.2323, 0.2592, 0.7987], ["O", 0.3233, 0.8566, 0.9138], ["B", 0.4766, 0.2199, 0.8793], ["B", 0.5677, 0.8413, 0.6335], ["B", 0.7968, 0.7948, 0.7826], ["O", 0.9136, 0.59, 0.6409], ["B", 0.5433, 0.6494, 0.5304], ["O", 0.5911, 0.6473, 0.71], ["N", 0.0037, 0.6521, 0.8856], ["B", 0.5767, 0.5672, 0.8212], ["B", 0.6647, 0.7907, 0.57], ["O", 0.6192, 0.9514, 0.9005], ["B", 0.9151, 0.3333, 0.8736], ["O", 0.014, 0.3452, 0.7886], ["O", 0.8905, 0.3689, 0.4125], ["O", 0.7784, 0.7414, 0.5732], ["O", 0.6298, 0.6306, 0.9921], ["N", 0.5196, 0.6655, 0.8372], ["O", 0.9674, 0.9421, 0.8316], ["O", 0.7667, 0.5051, 0.9559], ["O", 0.7229, 0.27, 0.4516], ["B", 0.1695, 0.3129, 0.6001], ["N", 0.1527, 0.9354, 0.8735], ["B", 0.4518, 0.3929, 0.9262], ["O", 0.1304, 0.3076, 0.6384], ["O", 0.4844, 0.3424, 0.9636], ["O", 0.4593, 0.4609, 0.4455], ["B", 0.488, 0.6265, 0.9299], ["O", 0.9136, 0.3477, 0.9865], ["B", 0.6737, 0.392, 0.5988], ["O", 0.8303, 0.56, 0.8514], ["O", 0.2394, 0.8405, 0.5056], ["B", 0.9907, 0.6177, 0.6098], ["O", 0.5837, 0.7637, 0.5392], ["B", 0.1503, 0.411, 0.464], ["B", 0.9068, 0.2404, 0.5153], ["B", 0.7607, 0.3641, 0.4765], ["O", 0.5516, 0.5599, 0.5599], ["N", 0.1065, 0.1456, 0.9845], ["B", 0.0873, 0.6582, 0.9191], ["B", 0.2194, 0.9302, 0.9063], ["N", 0.495, 0.1096, 0.8654], ["O", 0.7958, 0.3455, 0.8605], ["O", 0.6109, 0.6156, 0.9216], ["B", 0.9508, 0.2831, 0.7595], ["O", 0.4679, 0.7656, 0.6305], ["B", 0.352, 0.1768, 0.6062], ["B", 0.7563, 0.4589, 0.8489], ["O", 0.813, 0.6055, 0.5183], ["O", 0.4251, 0.0989, 0.5848], ["O", 0.8754, 0.8416, 0.8884], ["B", 0.2593, 0.8323, 0.5457], ["B", 0.4014, 0.0135, 0.5556], ["B", 0.0993, 0.3625, 0.5333], ["O", 0.6055, 0.6269, 0.4119], ["B", 0.6987, 0.9265, 0.6903], ["O", 0.6177, 0.138, 0.9846], ["O", 0.9895, 0.3708, 0.6867], ["O", 0.7534, 0.9658, 0.956], ["O", 0.6324, 0.8705, 0.5998], ["B", 0.0814, 0.0785, 0.9498], ["O", 0.0341, 0.1567, 0.6776], ["B", 0.4103, 0.1631, 0.6818], ["B", 0.5148, 0.7832, 0.841], ["O", 0.9557, 0.6204, 0.5704], ["B", 0.2248, 0.1265, 0.7999], ["O", 0.4859, 0.5585, 0.6542], ["O", 0.7026, 0.7229, 0.7668], ["B", 0.3048, 0.3669, 0.7905], ["B", 0.1474, 0.7989, 0.4814], ["B", 0.5203, 0.556, 0.6929], ["B", 0.9447, 0.5486, 0.8693], ["B", 0.0869, 0.9818, 0.8423], ["B", 0.3738, 0.8428, 0.9498], ["B", 0.8792, 0.3959, 0.7056], ["O", 0.2666, 0.2449, 0.5856], ["O", 0.4589, 0.7415, 0.9542], ["O", 0.4941, 0.4054, 0.5128], ["O", 0.7843, 0.6964, 0.4546], ["O", 0.8859, 0.8422, 0.7586], ["B", 0.3836, 0.0871, 0.7489], ["B", 0.949, 0.7583, 0.9061], ["B", 0.2144, 0.6661, 0.5996], ["O", 0.4257, 0.3888, 0.7821], ["B", 0.9401, 0.8953, 0.4781], ["O", 0.3721, 0.8735, 0.4226], ["B", 0.7207, 0.0016, 0.9176], ["O", 0.6918, 0.0293, 0.7142], ["B", 0.578, 0.0828, 0.717], ["O", 0.4769, 0.4612, 0.7168], ["O", 0.0716, 0.4874, 0.4436], ["O", 0.2348, 0.4458, 0.9637], ["B", 0.5535, 0.0281, 0.495], ["O", 0.1774, 0.7443, 0.4458], ["O", 0.2037, 0.6169, 0.9206], ["O", 0.8323, 0.9166, 0.4986], ["O", 0.7866, 0.0898, 0.8972], ["N", 0.449, 0.3335, 0.8904], ["O", 0.0267, 0.2636, 0.5233], ["O", 0.1099, 0.6397, 0.6201], ["O", 0.1132, 0.389, 0.5732], ["O", 0.1582, 0.4288, 0.5049], ["O", 0.564, 0.5562, 0.7738], ["O", 0.2128, 0.7334, 0.5655], ["N", 0.0155, 0.7444, 0.9449], ["B", 0.8264, 0.5025, 0.6472], ["O", 0.8023, 0.8583, 0.6926], ["O", 0.5437, 0.0205, 0.4541], ["O", 0.9822, 0.1686, 0.7472], ["B", 0.4259, 0.6489, 0.6325], ["O", 0.6413, 0.4702, 0.8333], ["O", 0.3601, 0.1936, 0.6464], ["B", 0.6721, 0.5854, 0.956], ["O", 0.3201, 0.6147, 0.6146], ["O", 0.8537, 0.3462, 0.7422], ["B", 0.0507, 0.278, 0.6678], ["O", 0.1169, 0.1254, 0.4202], ["O", 0.3565, 0.9079, 0.9835], ["O", 0.9766, 0.0588, 0.9296], ["O", 0.4985, 0.6179, 0.4936], ["B", 0.8486, 0.6566, 0.5533], ["O", 0.1318, 0.6249, 0.0003], ["O", 0.665, 0.0505, 0.5125], ["O", 0.8735, 0.1209, 0.513], ["N", 0.4078, 0.5286, 0.9287], ["O", 0.7994, 0.4731, 0.6873], ["B", 0.9048, 0.1249, 0.9043], ["O", 0.2225, 0.3214, 0.4472]]}, "definitions": "The barrier for holes is the channel's valence edge less the insulator's, and that for electrons is the insulator's conduction edge less the channel's. By our own rule, the glass's valence edge passes over one filled level for every 20 anions, which in oxides usually puts it 0.2 to 0.7 eV under the highest, and with nitrogen can put it further. Its conduction edge passes over up to as many empty levels that are spread over fewer than ten atoms.", "run_times": ["r²SCAN and HSE06 on the channel's crystal in our DFT code (8 atoms): 26 s on 16 vCPUs (Intel Xeon).", "melt, quench and vibrations of the glass with PET-MAD, 6 runs (136 atoms): 3,116 to 3,662 s each on 4 vCPUs (AMD EPYC).", "r²SCAN relaxation of the glass in our DFT code, 6 runs (136 atoms): 267 to 614 s each on 16 vCPUs (AMD EPYC).", "levels of the glass in our DFT code, once with HSE06 and twice with dielectric-dependent PBE0, 6 runs (136 atoms): 263 to 459 s each on 16 vCPUs (AMD EPYC, Intel Xeon).", "melt and quench of the insulator on the channel with PET-MAD, 10 runs (249 atoms): 775 to 1,265 s each on 16 vCPUs (AMD EPYC, Intel Xeon).", "r²SCAN relaxation of the stack in our DFT code, 10 runs (249 atoms): 181 to 409 s each on 16 vCPUs (AMD EPYC, Intel Xeon)."]}